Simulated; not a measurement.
{"formula": "HoLu2N3", "space_group": "P-3m1", "property": "refractive index and optical absorption", "method": {"name": "r²SCAN by independent particles, moved to HSE06's gap, without excitons, local fields, phonons or spin–orbit coupling", "program": "our DFT code", "known_error": "We have no test with 4f electrons held in the core, and in our tests on 54 other crystals with direct gaps over 1.2 eV, it missed the refractive index measured below the gap by 3% on average."}, "notes": ["The 4f electrons of Ho are held in the core, so every transition from or to them is missing, and the real crystal can absorb light below these onsets.", "The onsets share the error of HSE06's gap. In our tests on six semiconductors with 4f electrons in the core, HSE06's gap was narrower than the measured one, mostly an edge of absorption, by 0.35 eV on average and by up to 0.6.", "The remaining notes are on the crystal's structure and ground state.", "Ho is calculated as trivalent, with its 4f electrons held in the core, so their moment and levels are left out. Its PAW file is pslibrary's, regenerated with an added f projector that was set by agreement with VASP."], "caution": "The crystal's structure or ground state is in some doubt; see the notes after the results.", "values": {"refractive_index_at_long_wavelengths": 3.02, "electronic_permittivity": 9.13, "refractive_index_at_589_nm": 3.14, "birefringence_at_long_wavelengths": 0.005, "birefringence_at_589_nm": 0.005, "abbe_number": null, "onset_of_direct_absorption_at_1_per_μm_eV": 1.5, "onset_above_band_gap_eV": 0.64, "onset_of_direct_absorption_at_10_per_μm_eV": 1.59, "direct_absorption_at_589_nm_per_μm": 21, "efficiency_of_an_ideal_solar_cell_0.5_μm_thick_by_direct_absorption_percent": 14.8}, "structure": {"cell": {"a": 3.377, "c": 8.271}, "sites": [["Ho", "1a", 0, 0, 0], ["Lu", "2d", "1/3", "2/3", 0.3353], ["N", "1b", 0, 0, 0.5], ["N", "2d", "1/3", "2/3", 0.8293]], "relaxed_in": "r²SCAN", "starting_structure": "a calculated one from the Open Quantum Materials Database"}, "ground_state": {"method": "r²SCAN", "program": "our DFT code", "energy_above_hull_meV_per_atom": 3, "magnetic_order_without_4f_moments": "none"}, "notes_on_the_results": {"notes": ["Every transition is moved up by 0.63 eV, which makes the least direct gap 1.50 eV, as in HSE06. The band gap in HSE06 is 0.86 eV, and without phonons nothing is absorbed between the two.", "The transition across r²SCAN's least direct gap, at M, is allowed: its Kane energy 2|p|²/m is 4.09 eV, as a mean over polarisations. That is summed over the 2 transitions within about 0.03 eV of the lowest.", "Up to 8 eV, the mean ε₂, smoothed by 0.1 eV, has a peak of 6.1 at 2.0 eV.", "Light of 589 nm lies above the direct gap, so the index there is the real part of a complex one, which we haven't tested and which can change fast with the wavelength. The mean index doesn't rise from 656 nm to 486, where it is 3.34 and 2.89, so it has no Abbe number.", "Sunlight (AM1.5G) offers 52.2 mA/cm² above the band gap of 0.86 eV, of which a film 500 nm thick on a mirror, with no reflection at its front, absorbs 29.0 by direct transitions. With only the radiative loss of a perfect absorber with that gap, a film's efficiency would be 14.8%. With so indirect a gap a real film also absorbs with a phonon's help, as silicon does, and could be far more efficient.", "The remaining notes are on the crystal's structure and ground state.", "In r²SCAN, a gap as narrow as this crystal's is often half the real one, or less."]}, "run_times": {"this_property": ["Our DFT code, HSE06 single point with band energies (6 atoms, 243 k-points, bands at 1 k-point): 47 s on 16 vCPUs (Intel Xeon).", "Our DFT code, r²SCAN single point with independent-particle optics (6 atoms, 540 k-points, 72 bands, k·p interpolation between the k-points): 77 s on 4 vCPUs (Intel Xeon).", "Our DFT code, r²SCAN single point with independent-particle optics (6 atoms, 540 k-points, 1 k-point for the optics, 24 empty bands): 23 s on 4 vCPUs (Intel Xeon).", "Together these used 19 vCPU-minutes."]}}